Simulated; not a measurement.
{"formula": "Ba2Pt6SiB", "space_group": "R-3m", "property": "optical response and colour of a metal", "method": {"name": "r²SCAN", "program": "dft", "known_error": "In our tests on 21 metals, its reflectance near 633 nm missed the measured one by 4 percentage points in the median, but by 19 to 28 in copper, TiN and AuAl₂, and in an earlier test by 38 in VN."}, "notes": ["The spectrum is that of independent particles, without local fields or spin–orbit coupling. The free electrons' damping isn't calculated, but taken as 0.1 eV. The transitions between bands are smeared by 0.1 eV, and their lifetimes, which would smooth peaks and dips, are left out.", "A reflectance is a flat surface's at normal incidence, and the colour is that of its mirror reflection in daylight. They and ε are means over polarisations. The film is free-standing and has that mean ε, and the sunlight is AM1.5G. The sphere is far smaller than the wavelength, and a value for a range is a mean over photon energy.", "The lowest plasmon is taken as the first energy at which ε₁ rises through zero with an ε₂ under 2, or under 5 if that zero is sharp. The strongest peak of energy loss can lie far higher. Over 8 eV ε₁ often grazes zero, so the plasmon can be many eV wide, and another zero could have counted. Its energy hasn't been tested against measurement."], "structure": {"cell": {"a": 6.147, "c": 17.504}, "sites": [["Ba", "6c", 0, 0, 0.2866], ["Pt", "18h", 0.1482, 0.8518, 0.1105], ["Si", "3a", 0, 0, 0], ["B", "3b", 0, 0, 0.5]], "relaxed_in": "r²SCAN", "starting_structure": "a calculated one from the Alexandria database"}, "values": {"unscreened_plasma_energy_of_free_electrons_eV": 2.71, "least_unscreened_plasma_energy_over_polarisations_eV": 1.22, "polarisation_of_plasmon_and_onset": "across c", "lowest_plasmon_eV": 12.21, "interband_onset_eV": null, "reflectance_percent": {"450 nm": 49, "550 nm": 51, "633 nm": 50, "650 nm": 51}, "permittivity_at_633_nm": {"ε1": 3.5, "ε2": 15}, "interband_ε2": {"0.5 eV": 74, "0.75 eV": 38, "1 eV": 27, "1.25 eV": 27, "1.5 eV": 20, "2 eV": 16, "3 eV": 12, "5 eV": 5.6}, "colour_CIELAB": {"L*": 76, "a*": -2, "b*": 2, "C*": 2}, "sunlight_absorbed_by_an_opaque_piece_percent": 45, "daylight_through_a_10_nm_film_percent": 26, "width_of_hyperbolic_range_eV": 0.0, "absorption_of_a_small_sphere_in_water_um2_per_um3": {"400 to 700 nm": 17, "700 to 1350 nm": 5.2}, "mean_interband_ε2_from_800_to_2500_nm": 33}, "ground_state": {"method": "r²SCAN", "program": "dft", "energy_above_hull_meV_per_atom": 46, "magnetic_order": "none"}, "notes_on_the_results": {"notes": ["The free electrons' plasma energy is 2.71 eV (3.2 across c and 1.2 along c). The plasmon is given for light polarised across c, where the crystal conducts best. That polarisation's ε₁ first rises through zero at 3.08 eV, but with an ε₂ of 9.6 that is too damped to count as a plasmon. The lowest zero that is sharp, or has little loss, is the plasmon at 12.21 eV.", "For light polarised across c, the ε₂ of the transitions between bands is already over 1 at 0.3 eV, the lowest energy that is looked at, so no onset is given. A clear window, in which it stays under 1 just above the plasmon, is looked for only where the plasmon lies under 5 eV.", "At 633 nm, by axis, ε is −2.3 + 14i across c and 15 + 18i along c. Depending on the polarisation, it reflects 52% across c and 47% along c, a contrast of 5 points.", "The absorption of a small sphere of it in water has no strong, clear peak between 0.5 and 5 eV, but rises to 67 μm² per μm³ by 5 eV. The sphere's plasmon needs ε₁ near −3.5 and a small ε₂.", "From 0.3 eV, the lowest energy that is looked at, to 2.68 eV, ε₁ is negative for one polarisation and positive for another, and that is the widest of several such stretches. But to count as hyperbolic it has to be larger in size than ε₂ in both, and no such range is 0.05 eV wide. Within that stretch it comes nearest at 0.60 eV, where ε is −41 + 69i across c and 23 + 23i along c."]}, "run_times": {"this_property": ["r²SCAN single point with independent-particle optics (10 atoms, 7×7×7 k-mesh, 164 bands, k·p interpolation between the k-points): 2.1 min on 4 vCPUs (AMD EPYC)."]}}